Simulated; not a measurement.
{"formula": "Cs2Li2SiSe4", "space_group": "P-1", "property": "relaxed structure and formation energy", "method": {"name": "r²SCAN+rVV10", "program": "dft"}, "notes": ["A learned potential took the relaxation's first steps, and DFT finished it. No distortion of lower symmetry was looked for, except any that an order of spins or orbitals brings, so the crystal may be unstable against one.", "The hull is built from a list of measured and predicted phases of these elements, in the same method. Most of those were relaxed by a learned potential and then loosely by DFT, which in a few left the potential's cell as it was.", "A label such as Cs1 counts that element's sites, in the structure's order.", "The formation energy is relative to bcc Cs, bcc Li, diamond Si and trigonal Se.", "Our list of phases has no other structure of this formula, so none was compared.", "The gap in r²SCAN+rVV10 is typically 20 to 30% too narrow, by our tests."], "values": {"formation_energy_eV_per_atom": -1.273, "energy_above_hull_meV_per_atom": 0, "cohesive_energy_eV_per_atom": 3.54, "band_gap_eV": 2.8, "gap_is_direct": false, "least_direct_gap_eV": 2.89, "density_g_per_cm3": 3.93, "volume_Å3_per_atom": 29.25, "magnetic_order": "none", "dimensions_of_bonding": 3, "is_polar": false, "nearest_neighbours_Å": {"Si–Se": 2.23, "Li–Se": 2.48, "Cs–Se": 3.52}, "neighbours": {"Cs1": "8 Se at 3.69 to 4.18 Å, 3 Li (1 at 3.92, 1 at 3.98 and 1 at 4.01 Å) and 1 Cs at 4.11 Å [1 more Se at 4.44 Å]", "Cs2": "8 Se at 3.52 to 3.96 Å, 1 Si at 3.86 Å and 1 Li at 3.88 Å", "Li1": "4 Se at 2.50 to 2.58 Å [LiSe₄ tetrahedron, angles 94 to 129°]", "Li2": "4 Se at 2.48 to 2.67 Å [LiSe₄, with angles of 93 to 131°]", "Si": "4 Se at 2.23 to 2.32 Å [SiSe₄ tetrahedron, angles 105 to 112°]", "Se1 and Se3": "1 Si at 2.31 to 2.32 Å, 3 Li at 2.48 to 2.67 Å and 3 Cs at 3.71 to 4.02 Å", "Se2": "1 Si at 2.23 Å and 6 Cs at 3.55 to 3.95 Å", "Se4": "1 Si at 2.28 Å, 2 Li at 2.50 and 2.54 Å and 4 Cs (3 at 3.52 to 3.69 and 1 at 4.18 Å)"}, "shortest_distances_of_other_pairs_Å": {"Li–Li": 2.97, "Li–Si": 3.08}, "lowest_mixture_of_other_formulas": [{"formula": "Cs2SiSe3", "space_group": "C2/m", "share_of_atoms": 0.667, "formation_energy_eV_per_atom": -1.188, "structure_is_by_analogy": true}, {"formula": "Li2Se", "space_group": "Fm-3m", "share_of_atoms": 0.333, "formation_energy_eV_per_atom": -1.42, "structure_is_from": "the Materials Project"}], "energy_above_that_mixture_meV_per_atom": -7}, "structure": {"cell": {"a": 7.068, "b": 7.084, "c": 10.889, "alpha": 75.33, "beta": 87.55, "gamma": 86.86}, "sites": [["Cs", "2i", 0.15, 0.4791, 0.2715], ["Cs", "2i", 0.2965, 0.2334, 0.9386], ["Li", "2i", 0.1916, 0.9287, 0.458], ["Li", "2i", 0.4425, 0.2742, 0.5852], ["Si", "2i", 0.3208, 0.8611, 0.733], ["Se", "2i", 0.131, 0.1199, 0.6226], ["Se", "2i", 0.1987, 0.7344, 0.9269], ["Se", "2i", 0.3447, 0.6301, 0.6152], ["Se", "2i", 0.3927, 0.0091, 0.2584]], "relaxed_in": "r²SCAN+rVV10", "before_relaxation": {"source": "a guess, made by putting other elements into another crystal's structure, and relaxing or resizing it with learned potentials", "space_group": "P-1", "cell": {"a": 7.137, "b": 7.145, "c": 11.082, "alpha": 75.79, "beta": 87.29, "gamma": 87.03}, "sites": [["Cs", "2i", 0.1431, 0.4711, 0.2783], ["Cs", "2i", 0.2953, 0.2256, 0.942], ["Li", "2i", 0.1956, 0.9297, 0.4556], ["Li", "2i", 0.4378, 0.2728, 0.5886], ["Si", "2i", 0.3186, 0.8587, 0.7303], ["Se", "2i", 0.1293, 0.1137, 0.6238], ["Se", "2i", 0.1957, 0.7287, 0.9199], ["Se", "2i", 0.35, 0.6337, 0.6101], ["Se", "2i", 0.3986, 0.0109, 0.2589]]}}, "notes_on_the_results": {"notes": ["Through its 4 Se, each Li shares edges with 2 Li and 1 Si, and corners with 3 Li (Li–Se–Li 94 to 150°) and 2 Si. Through its 4 Se, Si shares edges with 2 Li, and corners with 4 Li. That count leaves out Cs.", "The relaxed crystal is itself among the listed phases, one built by analogy with a form of Cs₂Li₂SiO₄.", "No moments survive from a start with parallel spins.", "The band gap is indirect, from the zone-boundary point k = (0.5, 0, 0) to Γ. The least direct gap lies at Γ. Here k is in the reciprocal axes of the conventional cell."], "on_the_method": {"known_error": "On compounds with a large volume per atom in our tests, it missed measured formation enthalpies by 0.06 eV per atom and volumes by 1.7% on average. Its competing phases and elements may have used any of our builds. Put on one zero, their energies agreed within 0.13 meV per atom in nine of ten, but about one magnetic run in fifty ended in another state."}}, "run_times": {"relaxation_and_ground_state": ["The learned potential PET-MAD, first guess at the structure, which DFT may not use (18 atoms): 11 s on 4 vCPUs (AMD EPYC).", "r²SCAN+rVV10 single point, 2 runs (18 atoms): 22 s (24 k-points, spin-polarised) and 41 s (90 k-points) on 16 vCPUs (Intel Xeon).", "r²SCAN+rVV10 relaxation (18 atoms, 24 k-points, 6 steps): 18 s on 16 vCPUs (Intel Xeon).", "r²SCAN+rVV10 single point with band energies, 2 runs (18 atoms, 24 k-points): 15 s (bands at 29 k-points) and 32 s (bands at 104 k-points) on 16 vCPUs (Intel Xeon).", "Together these used 35 vCPU-minutes."]}}